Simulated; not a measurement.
{"formula": "RuGa2", "space_group": "Fddd", "property": "relaxed structure and ground state", "method": {"name": "MS2", "program": "VASP 6.6.1", "in_general": "The crystal is relaxed with density functional theory in VASP, a plane-wave PAW code, using MS2, a meta-GGA functional, with spin. DFT starts from a learned potential's guess (PET-MAD or PET-OMat) where that lies near the starting structure, and from the starting structure too where the guess goes far. A few collinear magnetic orders are tried wherever a moment survives, and the relaxation keeps the starting symmetry unless such an order lowers it. All this is at 0 K, for perfectly ordered crystals, without zero-point energy, spin–orbit coupling, a Hubbard U or long-range dispersion forces. VASP gives the energies, forces and stresses, and our own optimiser moves the atoms and the cell, with the stress corrected for the finite cutoff. In our tests, runs on one structure settled in states up to 0.17 eV per atom apart, and volumes were up to 8% too small."}, "values": {"volume_Å3_per_atom": 13.87, "density_g_per_cm3": 9.6, "formation_energy_eV_per_atom": -0.47, "band_gap_eV": 0.26, "least_direct_gap_eV": 1.11, "magnetic_order": "none"}, "structure": {"origin_choice": 2, "cell": {"a": 4.718, "b": 8.144, "c": 8.664}, "sites": [["Ru", "8a", 0.125, 0.125, 0.125], ["Ga", "16f", 0.125, 0.4559, 0.125]], "relaxed_in": "MS2", "starting_structure": "a calculated one from the Materials Project", "before_relaxation": {"space_group": "Fddd", "origin_choice": 2, "cell": {"a": 4.727, "b": 8.189, "c": 8.69}, "sites": [["Ru", "8a", 0.125, 0.125, 0.125], ["Ga", "16f", 0.125, 0.4559, 0.125]]}}, "notes_on_the_results": {"notes": ["Relaxed RuGa₂: space group Fddd, 6 atoms in the primitive cell, 13.87 Å³ per atom, 9.60 g/cm³", "Neighbours: Ru has 10 Ga (4 at 2.55, 2 at 2.69 and 4 at 2.73 Å) and 4 Ru at 3.20 Å. Ga has 5 Ru (2 at 2.55, 1 at 2.69 and 2 at 2.73 Å) and 5 Ga (2 at 2.57, 2 at 2.70 and 1 at 2.75 Å).", "Formation energy: −0.470 eV per atom, from hcp Ru (space group P6_3/mmc) and α-Ga (space group Cmce).", "Magnetism: no moments survive from a start with parallel spins.", "Band gap (MS2): 0.26 eV, indirect, from Γ to a point near k = (0.67, 0, 0). The least direct gap is 1.11 eV, at a point near k = (0, 0, 0.55). Here k is in the reciprocal axes of the conventional cell."]}, "run_times": {"this_calculation": ["VASP, MS2 single point, 3 runs (6 atoms): from 3.6 min (63 k-points, spin-polarised, light settings) to 4.4 min (256 k-points) on 4 vCPUs (AMD EPYC), summing to 12 min.", "The learned potential PET-OMat, finite-difference Hessian to precondition DFT's relaxation, 2 runs (6 atoms): 8 to 12 s each on 4 vCPUs (AMD EPYC).", "VASP, MS2 relaxation, 2 runs (6 atoms, 3 steps): 3.8 min (5×5×5 k-mesh) and 5.0 min (240 k-points) on 16 vCPUs (AMD EPYC).", "VASP, MS2 single point with band energies (6 atoms, 240 k-points, bands at 304 k-points): 6.2 min on 16 vCPUs (AMD EPYC).", "Together these used 4.8 vCPU-hours."]}}